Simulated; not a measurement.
{"formula": "PuRhIrGe2", "space_group": "I-4m2", "property": "plasma frequency and Fermi velocity", "method": {"name": "r²SCAN", "program": "The DFT code and BoltzTraP2 26.3.1", "known_error": "In our tests on 28 metals, its plasma frequencies missed the measured ones by 13% in the median and were mostly too high, most of all in the magnets Fe and FeSn, at 1.7 and 2.6 times the measured."}, "notes": ["BoltzTraP2 interpolated the bands from 614 irreducible k-points. The sums over the Fermi surface are at 300 K, without spin–orbit coupling. The plasma frequency is Drude's, unscreened. All electrons are taken to have one mean free path λ, which isn't calculated. Correlations that make electrons heavier are left out.", "In reality an actinide's 5f bands are much changed by spin–orbit coupling and by correlation, which are left out, so these figures are only a rough guide wherever those bands reach the Fermi level.", "These are the figures of the magnetic order that is given, and can change much with that order.", "The remaining notes are on the crystal's structure and ground state.", "A partly filled 5f shell has several states in r²SCAN, and a calculation can end in one that is up to 0.1 eV per atom above the lowest, with another gap and another ranking of the magnetic orders. In our tests, r²SCAN's volumes for metals with moments on plutonium ran from 6% too small to 10% too large.", "The ground state's moments on plutonium are the spins alone, without the orbital moments that spin–orbit coupling brings. The real moments on plutonium, and their order, may be quite different, and in many such metals they vanish.", "DFT can miss strong correlation in the 5f bands of plutonium, so the real states at the Fermi level may be quite different.", "r²SCAN can give a metal moments that are too large, or that the real one lacks, and can choose the wrong order."], "caution": "The crystal's structure or ground state is in some doubt; see the notes after the results.", "values": {"plasma_frequency_eV": 3.12, "rms_fermi_velocity_1e5_m_per_s": 3.61, "resistivity_times_mean_free_path_1e-16_ohm_m2": 23.2, "lowest_plasma_frequency_eV": 2.66, "highest_plasma_frequency_eV": 3.89, "resistivity_times_mean_free_path_along_best_axis_1e-16_ohm_m2": 17.3, "resistivity_times_mean_free_path_along_worst_axis_1e-16_ohm_m2": 28.0, "spin_polarisation_of_current_percent": -65}, "structure": {"cell": {"a": 4.135, "c": 10.485}, "sites": [["Pu", "2a", 0, 0, 0], ["Rh", "2c", 0, 0.5, 0.25], ["Ir", "2d", 0, 0.5, 0.75], ["Ge", "4e", 0, 0, 0.376]], "relaxed_in": "r²SCAN", "starting_structure": "a calculated one from the Alexandria database"}, "ground_state": {"method": "r²SCAN", "program": "dft", "energy_above_hull_meV_per_atom": 0, "magnetic_order": "ferromagnetic", "kind_of_order_is_decided_in_this_method": false}, "notes_on_the_results": {"notes": ["The plasma frequency is 2.66 eV in the ab plane and 3.89 along c, with a root mean square of 3.12.", "The resistivity times λ is 28.0 × 10⁻¹⁶ Ω m² in the ab plane and 17.3 along c, with a harmonic mean of 23.2.", "The mean plasma frequency is 1.30 eV for the majority spin and 2.84 eV for the minority spin, which add in squares. In these sums the two spins have 0.33 and 0.18 states per eV and atom, with root-mean-square velocities of 1.87 and 5.52 × 10⁵ m/s. With one relaxation time, the current's spin polarisation is 65%, in favour of the minority spin.", "The remaining notes are on the crystal's structure and ground state.", "The magnetic order is undecided, since an order that lay near or below parallel spins in rougher runs has no final run on this structure.", "Spin–orbit coupling takes the ground state's density of states at the Fermi level from 0.52 to 0.86 per eV per atom. So large a change may come from a sharp peak, and is then unreliable."]}, "run_times": {"this_property": ["r²SCAN single point with band energies, 3 runs (5 atoms, 960 k-points, spin-polarised): from 57 s (bands at 213 k-points) to 65 s (bands at 614 k-points) on 16 vCPUs (AMD EPYC), summing to 3.0 min.", "BoltzTraP2, band interpolation and Boltzmann transport, 2 runs (5 atoms, 13 bands): 11 s (213 irreducible k-points) and 13 s (614 irreducible k-points) on 4 vCPUs (AMD EPYC).", "Together these used 49 vCPU-minutes."]}}